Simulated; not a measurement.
{"formula": "Tl2AgAuTe2", "space_group": "P-6m2", "property": "orbital make-up of the electronic states", "method": {"name": "r²SCAN+rVV10, with Löwdin's projections of the states", "program": "our DFT code", "known_error": "In our tests on 61 crystals, our DFT code and VASP agreed within 0.05 eV on a centre and 1 point on a share nine times in ten, but another choice of orbitals often changes a share by 10 to 60% of itself, and typically moves a centre by 0.1 eV, or by 0.3 for an early metal's d and 0.7 for a metal's p."}, "notes": ["Our DFT code projects the states on free atoms' orbitals, made orthogonal by Löwdin's method, and our own script averages over energy, so counts and shares are approximate.", "A shell's centre is the mean energy of the middle 80% of its filled states, over all its element's atoms, and its marks are the means around their 10% and 90% points. Its count includes its share of the bonds, so a formally empty shell has one too.", "Energies are from the Fermi level, and states are counted down to −12 eV, or −17 for Tl 6s, Tl 6p, Te 5s and Te 5p. A shell may have gaps between its marks, so its centre is a mean and needn't be a level. Weight in a distant band can pull a mark far out, and the centre too.", "Densities of states are of both spins, and are converged to about 5%, except beside narrow peaks and in dips. Those at the Fermi level are averaged over about 0.1 eV, so beside a steep edge they take in its tail.", "The rest of the states lies in shells that aren't named, such as most elements' outer s, or in no orbital, as between the atoms. Most metals' empty p shells aren't projected on, so their neighbours' counts and shares take in part of that weight.", "These states are calculated without spin–orbit coupling, which would split Au 5d, Te 5p and Tl 6p.", "The remaining notes are on the crystal's structure and ground state.", "r²SCAN+rVV10 puts Cu's and Ag's filled d levels too high, so such a compound's gap is typically 0.6 to 1.1 eV too narrow, and can close."], "values": {"filled_shells": {"Tl 6s": {"electrons_per_atom": 1.9, "centre_eV": -5.3, "lower_mark_eV": -6.9, "upper_mark_eV": -1.7}, "Tl 6p": {"electrons_per_atom": 1.2, "centre_eV": null, "lower_mark_eV": null, "upper_mark_eV": -1.5}, "Ag 4d": {"electrons_per_atom": 9.8, "centre_eV": -4.63, "lower_mark_eV": -5.5, "upper_mark_eV": -3.3}, "Au 5d": {"electrons_per_atom": 9.7, "centre_eV": -4.25, "lower_mark_eV": -5.6, "upper_mark_eV": -2.8}, "Te 5s": {"electrons_per_atom": 1.8, "centre_eV": -11.61, "lower_mark_eV": -12.3, "upper_mark_eV": -7.1}, "Te 5p": {"electrons_per_atom": 4.4, "centre_eV": -2.97, "lower_mark_eV": -6.2, "upper_mark_eV": -1.0}}, "states_at_the_fermi_level_per_eV_per_atom": 0.012, "mean_states_per_eV_per_atom_in_ranges_from_the_fermi_level": {"−1.5 to 0 eV": 0.41, "−0.3 to 0 eV": 0.057, "0 to 0.3 eV": 0.006, "0 to 1.5 eV": 0.19}, "shares_at_the_fermi_level_percent": {"Te 5p": 66, "Au 5d": 23, "Tl 6s": 3, "Tl 6p": 1, "the rest": 6}, "states_at_the_fermi_level_per_eV_per_atom_of_its_element": {"Tl 6s": 0.001, "Tl 6p": 0.0, "Ag 4d": 0.0, "Au 5d": 0.017, "Te 5s": 0.0, "Te 5p": 0.024}}, "structure": {"cell": {"a": 4.729, "c": 9.039}, "sites": [["Tl", "2g", 0, 0, 0.2495], ["Ag", "1c", "1/3", "2/3", 0], ["Au", "1f", "2/3", "1/3", 0.5], ["Te", "1d", "1/3", "2/3", 0.5], ["Te", "1e", "2/3", "1/3", 0]], "relaxed_in": "r²SCAN+rVV10", "starting_structure": "a calculated one from the Open Quantum Materials Database"}, "ground_state": {"method": "r²SCAN+rVV10", "program": "our DFT code", "energy_above_hull_meV_per_atom": 22, "magnetic_order": "none"}, "notes_on_the_results": {"notes": ["Part of Tl 6p lies far down, among the s bands, which pull its lower mark down to −11.1 eV, and can pull its centre too, which comes out at −4.00 eV, so neither is given as a value.", "Within 1.5 eV of the Fermi level the density of states, per eV and atom and averaged over about 0.1 eV, is highest (1.02) at −1.25 eV. It stays above half of that from −2.48 to −1.02 eV, which reaches beyond those 1.5 eV. Within 1.5 eV of the Fermi level it is lowest (0.005) at +0.10 eV."]}, "run_times": {"this_property": ["Our DFT code, r²SCAN+rVV10 single point with density of states (6 atoms, 324 k-points, 2,048-point k-mesh for the density of states): 11 s on 16 vCPUs (AMD EPYC)."]}}